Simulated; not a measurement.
{"step": "Me-amd* + N2H4* → HMe-amd* + NH2NH*", "abbreviations": {"HMe-amd": "N,N'-dimethylacetamidine, C4H10N2", "Me-amd": "N,N'-dimethylacetamidinate, C4H9N2"}, "face": "Ni(111)", "about": "Part of a network of reactions for the thermal atomic layer deposition of Ni on itself. The slab was cut from the crystal at rev-vdW-DF2's lattice (a = 3.497 Å), and is 6.1 Å thick, with its lowest 50% of atoms held. It's a magnet in rev-vdW-DF2, with up to 0.7 μB on an atom, and the learned potentials that proposed its structures take no spin. In rev-vdW-DF2's tests of this slab with Cl, CO and an adatom, a finer k-mesh than the energies' moved an energy of adsorption by up to 0.01 eV (0.8%), a wider cell (where the site was the same) by 0.007 eV (0.4%), and more held layers by 0.01 eV (0.6%), where the percentages are of those energies' mean size. r²SCAN+rVV10 makes the clean slab a stronger magnet than rev-vdW-DF2 does (0.81 μB an atom against 0.65), and can stand apart on it: counted from CH₄ and H₂, it puts a C atom 0.48 eV higher, against at most 0.13 on the pure metals without spin.", "method": "Plane-wave PAW DFT in our DFT code. rev-vdW-DF2 made the structures and vibrations, from starts that learned potentials proposed, and r²SCAN+rVV10, optB88-vdW and RPBE are single points on those structures. optB88-vdW is close kin to rev-vdW-DF2, so their agreement shows little, and RPBE has no dispersion, so it binds large fragments too weakly. A star marks what is adsorbed. Each fragment is alone in its cell on a clean face, where a film that grows is crowded and rough. Energies are electronic, with no zero-point energy unless they say so. The slab is Ni64, with its lowest 32 atoms held, in a cell of 0.85 nm² by 25 Å, with a dipole correction. Its k-mesh is 2×2 shifted for structures and 3×3 shifted for energies, which are extrapolated from a Gaussian smearing of 0.2 eV. Each energy had a search for lower electronic states. rev-vdW-DF2's also tested for a magnet, and the other methods have spin only where it found one. Wavenumbers are with the slab held still, so by the reduced mass the stretch of a bond to one of its atoms is too low, by up to about half where that atom is much the lighter. Reactants and products are each at their lowest found, and apart, from runs that aren't among those timed here. Atoms count as bonded within 1.22 times the sum of their covalent radii plus 0.1 Å, and hollows of different stacking aren't told apart.", "search": "The learned potential PET-MAD began 18 scans and 40 guesses with the bonds half made, and refined the lowest, which it also tried at 24 other places. Another learned potential climbed from 32 copies of the lowest tops. DFT tried 4 of the lowest paths, and a lower one may exist. Moves between sites and conformers are taken to be faster than the step. One calculator jumped between all these structures, which is the likely cause of any warning on its trajectory's energy.", "known_errors": ["Against 15 barriers of small molecules on Ru, Rh, Ir and NiAl, derived from measurements (three are those of functionals that match molecular beams, one of them RPBE), the mean absolute error was 0.41 eV (46% of the mean size) in rev-vdW-DF2, 0.50 (55%) in r²SCAN+rVV10, 0.35 (39%) in optB88-vdW and 0.16 (18%) in RPBE. On average rev-vdW-DF2 put the 7 from the gas 0.56 eV (77%) too low, the 5 splittings on the surface 0.29 eV (31%) too low and the 3 recombinations 0.28 eV (22%) too high. In rev-vdW-DF2, 29 differences between them of over 0.2 eV (0.87 on average) were 58% off, and 86% had the right sign. So rev-vdW-DF2 missed our pass mark (0.2 eV and 25%, with differences under 50% off and 85% right in sign). RPBE met it. Trends between faces are barely tested. No measured case had a halogen, a precursor or a large ligand, or was on Mo or a silicide.", "A random 162 steps were searched again on PET-MAD alone, about three times as hard and from another seed. In rev-vdW-DF2 its top was over 0.1 eV lower (about 14% of a typical barrier) in 24, and that much higher in 11. Only 10 of the lower ones were converged saddles that lead to the products, and those were at most 0.5 eV lower.", "As a test of the program alone, VASP made r²SCAN+rVV10 single points on the same structures for 1099 steps of smaller fragments without spin. Its barriers differed from our DFT code's by a mean 0.004 eV (0.6% of their mean size), and by at most 0.03."], "outcome": "The top is a saddle that was converged on DFT's forces, with a negative curvature along its mode. DFT relaxations from its two sides gave the structures before and after it. Those could stop at 0.05 eV/Å, so either may be a shelf and no true minimum.", "top_above_the_reactants_eV": {"rev-vdW-DF2": 0.61, "r²SCAN+rVV10": 0.68, "optB88-vdW": 0.64, "RPBE": 1.03, "range": "0.42 eV, 57% of their mean size (0.07 eV without RPBE)"}, "reaction_energy_eV": {"rev-vdW-DF2": -0.23, "r²SCAN+rVV10": -0.18, "optB88-vdW": -0.18, "RPBE": 0.1, "range": "0.33 eV, 191% of their mean size (0.05 eV without RPBE)", "signs": "differ, but only by RPBE's"}, "rates": {"about": "By transition-state theory, at kT/h over the highest in free energy of the top and the two sides, with no tunnelling, diffusion or count of equivalent paths. Where two fragments meet, a constant is per site, and is to be multiplied by both coverages. The adsorbate's atoms vibrate harmonically on a rigid slab, with imaginary modes and those under 50 cm⁻¹ raised to that, which understates the entropy of what is loosely bound.", "°C": [200, 300, 400], "forward": {"rev-vdW-DF2_zero_point_change_to_the_top_eV": -0.16, "rev-vdW-DF2_prefactor_over_the_top_at_300_°C_per_s": "1.5e+11", "log10_rate_constant_per_s": {"rev-vdW-DF2": [6.4, 7.2, 7.8], "r²SCAN+rVV10": [5.6, 6.5, 7.2], "optB88-vdW": [6.0, 6.9, 7.5], "RPBE": [1.8, 3.4, 4.6], "range": [4.6, 3.8, 3.2], "range_without_RPBE": [0.8, 0.7, 0.6]}}, "backward": {"rev-vdW-DF2_zero_point_change_to_the_top_eV": -0.16, "rev-vdW-DF2_prefactor_over_the_top_at_300_°C_per_s": "7.5e+12", "log10_rate_constant_per_s": {"rev-vdW-DF2": [5.5, 6.9, 7.8], "r²SCAN+rVV10": [5.3, 6.7, 7.7], "optB88-vdW": [5.7, 7.0, 7.9], "RPBE": [4.6, 6.1, 7.1], "range": [1.1, 0.9, 0.8], "range_without_RPBE": [0.4, 0.3, 0.2]}}}, "in_rev-vdW-DF2": {"apart": {"Me-amd*": "N to 1 Ni; N to 2 Ni", "N2H4*": "N to 1 Ni (×2)", "HMe-amd*": "N to 2 Ni; C to 1 Ni; N to 1 Ni", "NH2NH*": "N to 2 Ni; N to 1 Ni"}, "along_the_path": {"before": {"eV_against_the_top_on_the_structures_mesh": -0.24, "parting_N19–H21_Å": 1.05, "forming_N11–H21_Å": 1.85, "bonded": "N to 2 Ni; C to 1 Ni; N to 1 Ni (×3)"}, "top": {"eV_against_the_top_on_the_structures_mesh": 0.0, "parting_N19–H21_Å": 1.35, "forming_N11–H21_Å": 1.26, "bonded": "N to 2 Ni; C to 1 Ni; N to 1 Ni (×3)"}, "after": {"eV_against_the_top_on_the_structures_mesh": -0.14, "parting_N19–H21_Å": 1.91, "forming_N11–H21_Å": 1.05, "bonded": "N to 2 Ni; C to 1 Ni; N to 1 Ni (×3)"}}, "at_the_top": {"bonds_to_the_slab_Å": {"N5–Ni(s)": [1.92, 1.98], "C6–Ni(s)": [1.97], "N11–Ni(s)": [2.02], "N16–Ni(s)": [2.01], "N19–Ni(s)": [1.95]}, "own_bonds_Å": {"C1–N5": 1.48, "N5–C6": 1.44, "C6–C7": 1.52, "C6–N11": 1.44, "N11–C12": 1.47, "N16–N19": 1.47, "N11–H21": 1.26, "N19–H21": 1.35}, "bader_charge_e": -0.65, "bader_charges_e": {"C1": 0.31, "N5": -0.98, "C6": 0.56, "C7": 0.02, "N11": -1.01, "C12": 0.3, "N16": -0.69, "N19": -0.72}, "work_function_eV": {"clean": 5.33, "with_it": 3.32}, "d_band_centre_of_the_bonded_atoms_when_clean_eV": -1.46, "moment_of_the_cell_μB": {"clean": 41.45, "with_it": 40.26}, "largest_move_of_a_slab_atom_Å": 0.18, "wavenumbers_cm-1": "1146i 106 121 130 161 180 195 200 219 250 266 272 303 325 334 339 360 420 480 511 532 585 627 723 747 852 880 985 1002 1029 1041 1067 1070 1078 1120 1159 1167 1188 1282 1332 1374 1383 1388 1403 1410 1415 1424 1430 1442 1541 1613 2873 2876 2886 2931 2940 2973 2989 2996 3028 3238 3307 3326", "structure_Å": "C1 0.00 0.00 2.73; H2 -0.89 -0.18 3.37; H3 -0.03 1.04 2.38; H4 0.91 -0.14 3.35; N5 0.03 -0.91 1.57; C6 0.20 -2.30 1.89; C7 -0.76 -2.85 2.94; H8 -0.83 -3.95 2.90; H9 -0.45 -2.56 3.96; H10 -1.76 -2.45 2.74; N11 1.58 -2.69 2.00; C12 1.84 -3.88 2.82; H13 2.89 -4.20 2.68; H14 1.22 -4.74 2.51; H15 1.65 -3.68 3.89; N16 4.68 -2.15 2.04; H17 5.59 -1.71 2.24; H18 4.48 -2.84 2.78; N19 3.63 -1.13 2.00; H20 3.87 -0.37 2.65; H21 2.47 -1.81 2.15; Ni(s) 1.08 -0.56 0.01; Ni(s) -1.35 -0.67 0.17; Ni(s) -0.21 -2.87 0.05; Ni(s) 2.20 -2.87 0.08; Ni(s) 4.78 -2.80 0.14; Ni(s) 3.55 -0.62 0.12"}}, "run_times": ["a search for a fragment's poses with the learned potential PET-MAD (79 atoms): 631 s on 16 vCPUs (AMD EPYC).", "a search for a step's saddles with the learned potential PET-MAD (85 atoms): 1,545 s on 16 vCPUs (Intel Xeon).", "rev-vdW-DF2 search for a saddle and its ends in our DFT code, with the learned potential PET-MAD choosing the steps, 2 runs (85 atoms): 586 to 1,052 s each on 16 vCPUs (AMD EPYC).", "rev-vdW-DF2 relaxation of a slab in our DFT code (64 atoms): 78 s on 16 vCPUs (AMD EPYC).", "rev-vdW-DF2 single point on a slab in our DFT code, with a search for lower electronic states, 3 runs (64 to 85 atoms): 123 to 237 s each on 16 vCPUs (AMD EPYC, Intel Xeon).", "r²SCAN+rVV10 single point on a slab in our DFT code, with a search for lower electronic states, 2 runs (64 to 85 atoms): 792 to 859 s each on 16 vCPUs (AMD EPYC).", "optB88-vdW single point on a slab in our DFT code, with a search for lower electronic states, 2 runs (64 to 85 atoms): 191 to 463 s each on 16 vCPUs (AMD EPYC, Intel Xeon).", "RPBE single point on a slab in our DFT code, with a search for lower electronic states, 2 runs (64 to 85 atoms): 187 to 206 s each on 16 vCPUs (AMD EPYC, Intel Xeon).", "searches for saddles and their ends with a learned potential, and not DFT (85 atoms): 17 s on one shared H100.", "rev-vdW-DF2 force constants of an adsorbate by finite differences in our DFT code, 4 runs (85 atoms): 974 to 1,499 s each on 16 vCPUs (AMD EPYC, Intel Xeon)."]}